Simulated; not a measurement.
{"formula": "HfZr3Sb4", "space_group": "R3", "property": "Mössbauer parameters", "of": {"nucleus": "121Sb"}, "method": {"name": "r²SCAN", "program": "dft", "known_error": "In our tests its isomer shifts missed 16 measured ones by 0.5 mm/s on average, and its quadrupole couplings missed 83 measured ones of various elements, three of them Sb's, by 10% in the median."}, "notes": ["The parameters are for atoms at rest. Velocities are for the γ ray of 37.13 keV. The coupling is eQVzz, for the ground level's tabulated quadrupole moment Q of −543 mb (Stone, IAEA, INDC(NDS)-0833, 2021). A site's number counts its element's sites in the structure's order.", "The isomer shift is against InSb, from the density at the nucleus by a straight line that is fitted to the measured shifts of 16 sites. In our tests that line put InSb itself at +0.47 mm/s, and not at zero. How well it ranks similar crystals hasn't been tested.", "Spin–orbit coupling is left out, which can move the gradients at and beside Hf and Sb. In our tests it moved some heavy elements' by next to nothing, and Bi's in Bi₂Se₃ by over half."], "structure": {"cell": {"a": 8.004, "c": 9.794}, "sites": [["Hf", "3a", 0, 0, 0], ["Zr", "9b", 0.0248, 0.7619, 0.4748], ["Sb", "3a", 0, 0, 0.6992], ["Sb", "9b", 0.1044, 0.3946, 0.9085]], "relaxed_in": "r²SCAN", "starting_structure": "a guess, made by putting other elements into another crystal's structure, and relaxing or resizing it with learned potentials"}, "values": {"sites": {"Sb1": {"isomer_shift_mm_per_s": 1.01, "quadrupole_coupling_mm_per_s": 2.04, "Vzz_1e21_V_per_m2": -4.66, "asymmetry": 0, "Vzz_axis": "along c (towards a neighbouring Hf)"}, "Sb2": {"isomer_shift_mm_per_s": 1.01, "quadrupole_coupling_mm_per_s": 2.34, "Vzz_1e21_V_per_m2": -5.35, "asymmetry": 0.11, "Vzz_axis": "towards a neighbouring Zr"}}, "mean_isomer_shift_mm_per_s": 1.01}, "ground_state": {"method": "r²SCAN", "program": "dft", "energy_above_hull_meV_per_atom": 16, "magnetic_order": "none"}, "notes_on_the_results": {"notes": ["By Löwdin's projections, Sb1's valence shell holds 1.55 s and 3.59 p electrons, of which the p orbital along the axis of Vzz holds 1.21 electrons, and the two across it 1.19 each on average; Sb2's valence shell holds 1.55 s and 3.59 p electrons, of which the p orbital along the axis of Vzz holds 1.21 electrons, and the two across it 1.19 each on average. These counts move charge from anions to cations, so they compare only between sites with like neighbours, and to about 0.03 electron. In our tests an imbalance of under 0.2 electron followed the gradient poorly. In a few test crystals an s electron was worth about −19 mm/s of shift, and a p electron +1."]}, "run_times": {"this_property": ["r²SCAN single point with electric field gradients, 2 runs (8 atoms): 21 s (1,024 k-points) and 35 s (2,200 k-points) on 16 vCPUs (AMD EPYC).", "r²SCAN single point (8 atoms, 500 k-points): 51 s on 4 vCPUs (AMD EPYC).", "Together these used 18 vCPU-minutes."]}}